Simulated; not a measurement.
{"formula": "Ni9Si4B2", "space_group": "I-42m", "property": "plasma frequency and Fermi velocity", "method": {"name": "r²SCAN", "program": "The DFT code and BoltzTraP2 26.3.1", "known_error": "In our tests on 28 metals, its plasma frequencies missed the measured ones by 13% in the median and were mostly too high, most of all in the magnets Fe and FeSn, at 1.7 and 2.6 times the measured."}, "notes": ["BoltzTraP2 interpolated the bands from 357 irreducible k-points. The sums over the Fermi surface are at 300 K, without spin–orbit coupling. The plasma frequency is Drude's, unscreened. All electrons are taken to have one mean free path λ, which isn't calculated. Correlations that make electrons heavier are left out."], "values": {"plasma_frequency_eV": 3.0, "rms_fermi_velocity_1e5_m_per_s": 3.31, "resistivity_times_mean_free_path_1e-16_ohm_m2": 19.2, "lowest_plasma_frequency_eV": 2.05, "highest_plasma_frequency_eV": 4.32, "resistivity_times_mean_free_path_along_best_axis_1e-16_ohm_m2": 9.76, "resistivity_times_mean_free_path_along_worst_axis_1e-16_ohm_m2": 37.3}, "structure": {"cell": {"a": 8.58, "c": 4.123}, "sites": [["Ni", "2a", 0, 0, 0], ["Ni", "16j", 0.0792, 0.2947, 0.2485], ["Si", "8i", 0.157, 0.157, 0.7182], ["B", "4c", 0, 0.5, 0]], "relaxed_in": "r²SCAN", "starting_structure": "a calculated one from the Materials Project"}, "ground_state": {"method": "r²SCAN", "program": "dft", "energy_above_hull_meV_per_atom": 0, "magnetic_order": "none"}, "notes_on_the_results": {"notes": ["The plasma frequency is 2.05 eV in the ab plane and 4.32 along c, with a root mean square of 3.00. On their own k-mesh, these sums have 0.32 states per eV and atom at the Fermi level.", "The resistivity times λ is 37.3 × 10⁻¹⁶ Ω m² in the ab plane and 9.76 along c, with a harmonic mean of 19.2."]}, "run_times": {"this_property": ["r²SCAN single point with band energies, 5 runs (15 atoms, 320 k-points): from 13 s (bands at 78 k-points) to 35 s (bands at 320 k-points) on 16 vCPUs (AMD EPYC), summing to 2.0 min.", "BoltzTraP2, band interpolation and Boltzmann transport, 3 runs (15 atoms, 8 bands): from 3 s (78 irreducible k-points) to 5 s (357 irreducible k-points) on 4 vCPUs (AMD EPYC), summing to 12 s.", "Together these used 33 vCPU-minutes."]}}